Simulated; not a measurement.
{"formula": "C14H8F12FeP2", "space_group": "C2/c", "property": "relaxed structure and formation energy", "method": {"name": "r²SCAN+rVV10", "program": "dft", "known_error": "On molecular and organic crystals with hydrogen in our tests, none with a Hubbard U, it put 14 formation energies 0.1 eV per atom below their measured enthalpies, and made volumes 5% too small, on average. Its competing phases and elements may have used any of our builds. Put on one zero, their energies agreed within 0.13 meV per atom in nine of ten, but about one magnetic run in fifty ended in another state."}, "notes": ["The hull is built from a list of measured and predicted phases of these elements, in the same method. Most of those were relaxed by a learned potential and then loosely by DFT, which in a few left the potential's cell as it was.", "In our tests the cohesive energies of 22 transition metals missed by 0.4 eV per atom on average, and a compound carries its elements' errors in proportion.", "The formation energy leaves out zero-point energy, which matters with so much hydrogen.", "The cohesive energy is relative to free atoms, and not to free molecules.", "An organic compound can lie far above the hull and still keep, since its bonds change only over high barriers.", "The groups are judged by their atoms' distances, and leave out bonds to metals.", "A label such as C1 counts that element's sites, in the structure's order.", "Our list of phases has no other structure of this formula, so none was compared.", "In a crystal of molecules, the gap in r²SCAN+rVV10 was typically 35 to 45% narrower than by G₀W₀ in our tests."], "caution": "Some of these results are doubtful; see the notes after them.", "structure": {"cell": {"a": 17.352, "b": 9.496, "c": 12.21, "beta": 126.89}, "sites": [["Fe", "4e", 0, 0.2347, 0.25], ["C", "8f", 0.0431, 0.2522, 0.9573], ["C", "8f", 0.1089, 0.1989, 0.2369], ["C", "8f", 0.1109, 0.3428, 0.2758], ["C", "8f", 0.1181, 0.1099, 0.3401], ["C", "8f", 0.1219, 0.3413, 0.4008], ["C", "8f", 0.1268, 0.1988, 0.4406], ["C", "8f", 0.2338, 0.1777, 0.1669], ["P", "8f", 0.1085, 0.1207, 0.1031], ["H", "8f", 0.1039, 0.4351, 0.2193], ["H", "8f", 0.119, -0.0038, 0.3399], ["H", "8f", 0.1238, 0.433, 0.4544], ["H", "8f", 0.1332, 0.1638, 0.5298], ["F", "8f", 0.0491, 0.2115, 0.634], ["F", "8f", 0.0408, 0.3862, -0.0093], ["F", "8f", 0.0834, 0.2538, 0.8914], ["F", "8f", 0.2034, 0.379, 0.7075], ["F", "8f", 0.2505, 0.1822, 0.8209], ["F", "8f", 0.243, 0.3718, 0.9129]], "relaxed_in": "r²SCAN+rVV10", "before_relaxation": {"source": "a measured one from the Crystallography Open Database", "space_group": "C2/c", "cell": {"a": 17.536, "b": 9.85, "c": 12.428, "beta": 125.65}, "sites": [["Fe", "4e", 0, 0.2279, 0.25], ["C", "8f", 0.0517, 0.2606, 0.9719], ["C", "8f", 0.1095, 0.1976, 0.2376], ["C", "8f", 0.1112, 0.3341, 0.2794], ["C", "8f", 0.1164, 0.1076, 0.3344], ["C", "8f", 0.1194, 0.327, 0.4], ["C", "8f", 0.1233, 0.189, 0.4339], ["C", "8f", 0.2333, 0.1707, 0.168], ["P", "8f", 0.109, 0.1271, 0.1045], ["H", "8f", 0.1075, 0.4146, 0.2346], ["H", "8f", 0.1164, 0.0112, 0.332], ["H", "8f", 0.1219, 0.4025, 0.4495], ["H", "8f", 0.1294, 0.1563, 0.5105], ["F", "8f", 0.0408, 0.2421, 0.6045], ["F", "8f", 0.0665, 0.389, 0.0112], ["F", "8f", 0.0801, 0.2481, 0.8933], ["F", "8f", 0.2096, 0.3948, 0.7168], ["F", "8f", 0.2437, 0.1982, 0.8093], ["F", "8f", 0.2463, 0.3736, 0.9141]]}}, "values": {"formation_energy_eV_per_atom": -0.725, "energy_above_hull_meV_per_atom": 457, "cohesive_energy_eV_per_atom": 4.76, "band_gap_eV": 3.07, "gap_is_direct": true, "least_direct_gap_eV": 3.07, "density_g_per_cm3": 2.15, "volume_Å3_per_atom": 10.87, "magnetic_order": "none", "covalent_groups_of_non_metals_per_formula_unit": {"C7H4F6P": 2}, "dimensions_of_bonding": 0, "is_polar": false, "nearest_neighbours_Å": {"C–H": 1.08, "C–F": 1.34, "C–C": 1.42, "C–P": 1.79, "Fe–C": 2.02}, "neighbours": {"Fe": "10 C at 2.02 to 2.06 Å", "C1 and C7": "3 F at 1.34 to 1.35 Å and 1 P at 1.89 to 1.90 Å", "C2": "2 C at 1.44 Å (107° apart), 1 P at 1.79 Å and 1 Fe at 2.02 Å", "C3, C4, C5 and C6": "1 H at 1.08 Å, 2 C at 1.42 to 1.44 Å (C–C–C 108 to 109°) and 1 Fe at 2.03 to 2.06 Å", "P": "3 C (1 at 1.79, 1 at 1.89 and 1 at 1.90 Å)", "H1, H2, H3 and H4": "1 C at 1.08 Å", "F1, F2, F3, F4, F5 and F6": "1 C at 1.34 to 1.35 Å"}, "lowest_mixture_of_other_formulas": [{"formula": "C", "share_of_atoms": 0.324}, {"formula": "PF5", "space_group": "P6_3/mmc", "share_of_atoms": 0.299, "formation_energy_eV_per_atom": -2.827, "structure_is_from": "the Materials Project"}, {"formula": "CH4", "space_group": "I-43m", "share_of_atoms": 0.27, "formation_energy_eV_per_atom": -0.258, "structure_is_from": "the Materials Project"}, {"formula": "FeF3", "space_group": "R-3c", "share_of_atoms": 0.1, "formation_energy_eV_per_atom": -2.641, "structure_is_from": "the Materials Project"}, {"formula": "FeP2", "space_group": "Pnnm", "share_of_atoms": 0.006, "formation_energy_eV_per_atom": -0.464, "structure_is_from": "the Materials Project"}], "energy_above_that_mixture_meV_per_atom": 457}, "measured": ["Measured at 150 K: a = 17.536 Å, b = 9.850 Å, c = 12.428 Å and β = 125.65° (Velazco et al., Organometallics, 2008; COD 4071083). The relaxed volume is 7.8% smaller. In the measured cell, the relaxed fractional coordinates put the farthest atom 0.43 Å from its measured place."], "notes_on_the_results": {"notes": ["DFT reaches this structure both by itself and after a learned potential has taken the relaxation's first steps. No distortion of lower symmetry was looked for, except any that an order of spins or orbitals brings, so the crystal may be unstable against one.", "The crystal's relaxation moved far from the starting structure.", "Its volume ends 8% smaller than in the measured structure from which it began. The calculation leaves out thermal and zero-point expansion.", "The strongest bonds, judged by their lengths, form separate FeC₁₄P₂H₈F₁₂ groups, and the shortest contact between those is H–F at 2.45 Å. Between atoms other than H it is F–F at 2.67 Å.", "The formation energy is relative to ferromagnetic bcc Fe, graphite, black P (measured enthalpies usually start from red P or else from white P, which lies higher), H₂ molecules and F₂ molecules.", "No moments survive from a start with parallel spins.", "The band gap is direct, at the zone-boundary point k = (1, 0, 0). Here k is in the reciprocal axes of the conventional cell."]}, "run_times": {"relaxation_and_ground_state": ["The learned potential PET-OMat, first guess at the structure, which DFT may not use (74 atoms): 37 s on 4 vCPUs (AMD EPYC).", "r²SCAN+rVV10 single point, 2 runs (74 atoms, 16 k-points, spin-polarised): 28 to 29 s each on 16 vCPUs (Intel Xeon).", "r²SCAN+rVV10 relaxation, 5 runs (74 atoms): from 22 s (16 k-points, 2 steps) to 51 s (16 k-points, 14 steps) on 16 vCPUs (Intel Xeon), summing to 3.0 min.", "r²SCAN+rVV10 single point with band energies, 2 runs (74 atoms, 16 k-points): 13 s (bands at 5 k-points) and 63 s (bands at 51 k-points) on 16 vCPUs (Intel Xeon).", "Together these used 86 vCPU-minutes."]}}